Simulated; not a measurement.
{"formula": "CdTiO3", "space_group": "Pmc2_1", "property": "effective masses", "method": {"name": "r²SCAN without spin–orbit coupling or phonons, as the bare bands' conductivity masses, averaged over each edge's carriers at 300 K", "program": "The DFT code and BoltzTraP2 26.3.1", "known_error": "We have no test on bands as narrow as its holes', whose masses depend strongly on the functional, and whose real carriers often hop as small polarons, while in our tests the electrons' masses of 12 semiconductors were 8% off HSE06's."}, "notes": ["A carrier's mass is the harmonic mean over directions.", "The distance to the next band is the least at one k-point, among the states within 0.1 eV of the edge.", "Coordinates of k are in the reciprocal axes of the conventional cell.", "The remaining notes are on the crystal's structure and ground state.", "A real form can lie above another if it is made at high pressure or temperature. DFT can also misrank two forms, as r²SCAN puts rutile above anatase, and hcp Co above bcc.", "The gap in r²SCAN is typically 20 to 30% too narrow, by our tests."], "caution": "The crystal's structure or ground state is in some doubt; see the notes after the results.", "values": {"electron_mass_mₑ": 1.3, "electron_masses_by_direction_mₑ": {"along a": 1.1, "along c": 1.4, "along b": 1.4}, "electron_density_of_states_mass_mₑ": 5.8, "effective_density_of_conduction_states_at_300_K_per_cm3": 3.5e+20, "conduction_bottom_at": "zone-boundary point k = (0, 0.5, 0.5)", "distance_to_the_next_conduction_band_eV": 0.0, "hole_mass_mₑ": 3.3, "hole_masses_by_direction_mₑ": {"along b": 2.4, "along c": 3.9, "along a": 4.5}, "hole_density_of_states_mass_mₑ": 3.6, "effective_density_of_valence_states_at_300_K_per_cm3": 1.7e+20, "valence_top_at": "Γ", "distance_to_the_next_valence_band_eV": 0.02}, "structure": {"cell": {"a": 7.612, "b": 5.32, "c": 5.442}, "sites": [["Cd", "2a", 0, 0.2372, 0], ["Cd", "2b", 0.5, 0.2537, 0.0816], ["Ti", "4c", 0.2493, 0.2549, 0.5315], ["O", "2a", 0, 0.3424, 0.5796], ["O", "2b", 0.5, 0.1605, 0.5208], ["O", "4c", 0.2014, 0.0516, 0.2541], ["O", "4c", 0.2971, 0.4505, 0.8487]], "relaxed_in": "r²SCAN", "starting_structure": "a calculated one from the Materials Project"}, "ground_state": {"method": "r²SCAN", "program": "dft", "energy_above_hull_meV_per_atom": 26, "magnetic_order": "none"}, "notes_on_the_results": {"notes": ["The conduction band comes within 0.02 eV of its bottom at Γ too.", "Two bands meet at the conduction bottom, to within 5 meV.", "The remaining notes are on the crystal's structure and ground state.", "The crystal lies 26 meV per atom above another structure of this formula, one from the Materials Project in space group R-3."]}, "run_times": {"this_property": ["r²SCAN single point with band energies, 6 runs (20 atoms, 36 k-points): from 15 s (bands at 54 k-points) to 45 s (bands at 273 k-points) on 16 vCPUs (AMD EPYC), summing to 3.2 min.", "r²SCAN single point with band energies (20 atoms, 36 k-points, bands at 1 k-point): 14 s on 4 vCPUs (AMD EPYC).", "BoltzTraP2, band interpolation and Boltzmann transport (20 atoms, 12 bands, 722 irreducible k-points): 27 s on 4 vCPUs (Intel Xeon).", "Together these used 54 vCPU-minutes."]}}